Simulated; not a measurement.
{"material": "amorphous SiO₂/largely crystalline HfO₂ with an oxide layer of 50% B and 50% In", "family": "dipole layers between amorphous silica and largely crystalline hafnia", "design": {"dopant": "B", "codopant": "In", "share": 50}, "added_cations_1e14_per_cm2": {"B": 3.63, "In": 3.63}, "method": "Learned potentials made this structure. NEP89 quenched the two films, and PET-MAD relaxed them, and then, with every mass set to 25 u, melted the middle of the stack at 5000 K, held it at 3200 K for 4.5 ps, cooled it to 1400 K in 9 ps and then to 100 K, and relaxed it. r²SCAN at 500 eV (PAW, Γ point, dipole correction) then relaxed it for up to 12 steps, towards 0.12 eV/Å. Atoms tagged 0 stayed where the potentials put them, and those tagged 2 moved as one body. The undoped stacks' and crystalline oxides' values were calculated beforehand in the DFT code, with the same PAW files. A threshold shift is the vacuum step of a blank, which is the same stack with a layer of HfO₂, less this stack's.", "check_against_measurements": "This method missed its check: for six elements, differences between mean shifts were 0.32 V off, where 0.25 was allowed and predicting no change gives 0.44. That supports a large change's direction, and not its size. The other quantities are unchecked. No measured shift was compared for B. No measured shift was compared for In.", "limits": "There is no silicon channel, gate metal or fixed charge, and the layer was put at the interface by hand. The potentials have no explicit long-range electrostatics. PET-MAD's energies favour large dipoles more than r²SCAN's do, so it probably exaggerates differences between layers. The slab's free faces can set its gap. The melt's height is fixed by an assumed volume for each oxide, which the added thickness mostly repeats.", "note": "This is one small glass. Its step scatters from glass to glass by 0.6 to 1.2 V, depending on the layer, so only the mean of many is a prediction. A state's shares are as the DFT code divides it among the atoms, and another division would give other shares.", "zero_of_the_shifts": "The blank only adds HfO₂ to HfO₂, which should shift nothing, yet its vacuum step lies 0.26 ± 0.05 V from that of the stack with no layer, for an unknown cause. So the zero of these shifts is unsure by about that much, and those from the blank were mostly more negative than the measured ones. This layer's mean shift is negative from the blank and positive from the stack with no layer, so the calculation doesn't show which way it moves a threshold.", "threshold_shift_of_all_cells_V": {"mean": -0.071, "standard_error": 0.074, "cells": 126, "mean_from_the_stack_with_no_layer": 0.189}, "r2SCAN": {"vacuum_step_hafnia_less_silica_eV": -0.571, "slab_gap_eV": 3.294, "highest_filled_state_shares": {"Si": 0.0, "O": 0.95, "Hf": 0.05, "B": 0.0, "In": 0.0}, "lowest_empty_state_shares": {"Si": 0.02, "O": 0.55, "Hf": 0.06, "B": 0.03, "In": 0.34}, "threshold_shift_V": -1.571, "largest_force_left_eV_per_angstrom": 0.108, "dopants": {"B": {"effective_coordination_number": 2.91, "oxygen_bond_angstrom": 1.367, "share_of_its_oxygens_on_Si": 0.64, "share_of_its_oxygens_on_Hf": 0.09}, "In": {"effective_coordination_number": 5.27, "oxygen_bond_angstrom": 2.14, "share_of_its_oxygens_on_Si": 0.28, "share_of_its_oxygens_on_Hf": 0.67}}, "Si_O_Si_bridges": 41, "oxygens_on_one_Si": 14, "O_O_bonds": 0}, "structure_from_the_learned_potentials": {"cell_angstrom": [10.5, 10.5, 29.0], "elements": "Si Si O O O Si O Si Si O O Si O O Si O O O O O O Si O O Si Si Si Si O O O Si O O O O Si O Si O O O O O Si O O O Si O O Si O Si O O Si O O O Si O Si O O O O O Si O Si O Hf O Hf O O O O O O O O O Hf Hf Hf Hf O O O O O O O Hf Hf Hf O O O O O Hf Hf O O O O Hf O Hf O O O Hf O Hf Hf O Hf O O Hf O O O O Hf Hf Hf O Hf O O O O O Hf O Hf O O O O B In O O O O In O B O O In O O In B O B O", "tags": "11010011101110000100101101000010011000100000001101111100010111110011101111111111112121212122211211222122222122221212212212121221212111212111122211111111111111111111", "positions_angstrom": [[7.327, 6.817, 16.669], [5.73, 7.537, 9.575], [6.332, 1.3, 5.266], [3.705, 4.26, 11.554], [5.314, 8.679, 8.474], [4.929, 1.329, 6.12], [4.628, 1.836, 11.71], [7.706, 3.458, 10.525], [8.75, 1.063, 11.522], [9.841, 3.925, 6.994], [6.194, 3.884, 10.926], [8.934, 3.262, 13.241], [1.137, 3.618, 11.49], [1.359, 10.039, 5.513], [8.41, 9.022, 7.461], [3.289, 8.158, 5.693], [5.456, 6.79, 6.49], [8.729, 3.925, 11.732], [3.045, 9.826, 7.706], [9.927, 9.384, 7.032], [4.504, 6.616, 10.085], [8.284, 3.799, 7.455], [2.325, 1.585, 10.372], [8.537, 1.681, 13.019], [10.483, 0.13, 6.158], [0.727, 8.827, 14.224], [7.74, 1.018, 6.041], [6.879, 6.454, 7.184], [4.402, 2.863, 6.2], [0.426, 1.409, 7.028], [10.287, 1.343, 11.056], [3.821, 6.833, 6.472], [3.861, 0.31, 5.43], [3.96, 5.302, 18.161], [5.334, 3.69, 13.441], [8.003, 7.577, 6.856], [0.567, 2.962, 7.42], [3.082, 6.84, 7.951], [0.913, 2.35, 10.48], [7.867, 2.301, 7.027], [8.279, 9.181, 9.053], [9.19, 0.723, 5.287], [6.716, 6.516, 8.804], [3.444, 5.372, 5.846], [4.472, 10.071, 8.479], [1.948, 3.514, 6.845], [10.414, 3.24, 13.892], [4.227, 10.377, 10.046], [2.856, 9.693, 6.076], [1.46, 10.313, 14.328], [7.766, 1.836, 10.492], [3.44, 5.826, 9.139], [6.536, 8.229, 10.784], [6.297, 3.711, 14.727], [8.104, 3.951, 9.047], [0.556, 2.949, 9.038], [3.469, 4.04, 6.796], [10.309, 8.713, 12.889], [7.447, 10.14, 6.823], [7.912, 6.871, 15.171], [5.003, 3.394, 11.901], [2.826, 10.468, 12.354], [2.211, 4.806, 11.498], [8.039, 7.96, 17.674], [3.98, 4.497, 8.301], [5.157, 0.792, 7.654], [2.141, 5.604, 10.093], [8.298, 10.04, 11.533], [3.511, 0.811, 11.144], [7.414, 4.981, 6.759], [8.071, 8.748, 10.61], [9.031, 7.597, 11.246], [7.693, 6.682, 19.591], [3.861, 8.077, 18.108], [7.483, 1.418, 19.661], [6.142, 0.094, 16.541], [9.313, 7.893, 20.123], [9.418, 2.761, 16.497], [5.798, 7.365, 16.664], [5.858, 0.21, 19.445], [5.994, 5.502, 19.806], [9.212, 2.64, 19.994], [2.395, 9.595, 23.725], [5.941, 7.986, 19.887], [2.392, 2.91, 22.199], [2.499, 3.68, 17.899], [5.892, 8.159, 22.205], [9.69, 9.263, 17.222], [4.143, 6.756, 21.719], [7.475, 2.717, 18.036], [9.394, 9.591, 23.73], [7.642, 9.278, 21.912], [2.392, 1.534, 23.672], [2.354, 7.569, 20.045], [4.421, 2.633, 17.761], [4.145, 0.245, 23.297], [0.561, 1.525, 16.264], [9.666, 3.71, 18.412], [2.393, 6.785, 23.675], [0.643, 9.278, 21.909], [0.646, 6.757, 21.718], [8.411, 0.237, 18.184], [0.643, 4.028, 21.907], [5.893, 2.911, 22.2], [7.644, 0.244, 23.298], [2.39, 4.343, 23.726], [7.641, 6.758, 21.719], [0.795, 2.551, 18.008], [4.142, 1.507, 21.716], [7.643, 5.494, 23.298], [0.645, 1.506, 21.714], [9.393, 2.91, 22.199], [9.244, 5.385, 19.607], [5.894, 4.339, 23.728], [5.862, 2.661, 20.09], [4.142, 5.494, 23.3], [7.644, 1.506, 21.715], [2.292, 9.308, 18.554], [0.644, 5.494, 23.297], [9.393, 6.781, 23.672], [4.387, 1.25, 16.164], [4.143, 4.029, 21.911], [0.972, 4.987, 18.583], [9.393, 8.16, 22.203], [2.661, 10.465, 20.021], [4.146, 9.281, 21.908], [9.393, 1.53, 23.668], [0.884, 10.434, 17.436], [2.394, 8.161, 22.202], [4.072, 1.362, 19.593], [0.644, 0.245, 23.295], [3.702, 0.138, 17.691], [4.304, 6.722, 19.604], [9.362, 0.286, 15.779], [5.892, 9.588, 23.734], [3.77, 0.383, 14.489], [9.394, 4.341, 23.726], [2.811, 2.956, 19.826], [7.82, 1.348, 16.494], [6.209, 2.23, 15.409], [0.44, 6.658, 19.631], [5.894, 1.529, 23.667], [7.644, 4.029, 21.909], [5.89, 6.78, 23.674], [0.578, 8.081, 18.21], [2.69, 6.72, 13.623], [5.89, 4.102, 18.268], [9.422, 6.55, 13.363], [7.83, 3.942, 14.236], [7.547, 5.542, 17.663], [9.921, 5.718, 15.556], [0.98, 4.76, 14.715], [1.972, 7.79, 14.048], [9.124, 6.391, 14.718], [1.914, 5.724, 12.859], [2.444, 4.924, 16.091], [5.681, 9.197, 17.993], [3.904, 6.441, 14.042], [5.762, 4.695, 15.88], [4.196, 6.098, 16.065], [2.73, 0.065, 13.721], [2.447, 2.236, 16.084], [9.571, 7.618, 12.511], [10.412, 8.458, 15.538]]}, "structure_after_r2SCAN": {"cell_angstrom": [10.5, 10.5, 29.0], "elements": "Si Si O O O Si O Si Si O O Si O O Si O O O O O O Si O O Si Si Si Si O O O Si O O O O Si O Si O O O O O Si O O O Si O O Si O Si O O Si O O O Si O Si O O O O O Si O Si O Hf O Hf O O O O O O O O O Hf Hf Hf Hf O O O O O O O Hf Hf Hf O O O O O Hf Hf O O O O Hf O Hf O O O Hf O Hf Hf O Hf O O Hf O O O O Hf Hf Hf O Hf O O O O O Hf O Hf O O O O B In O O O O In O B O O In O O In B O B O", "tags": "11010011101110000100101101000010011000100000001101111100010111110011101111111111112121212122211211222122222122221212212212121221212111212111122211111111111111111111", "positions_angstrom": [[7.42, 6.714, 16.454], [5.736, 7.544, 9.578], [6.332, 1.3, 5.266], [3.764, 4.263, 11.419], [5.314, 8.679, 8.474], [4.929, 1.329, 6.12], [4.593, 1.809, 11.725], [7.752, 3.376, 10.494], [8.837, 1.0, 11.497], [9.841, 3.925, 6.994], [6.233, 3.756, 10.876], [8.976, 3.222, 13.184], [1.219, 3.566, 11.473], [1.359, 10.039, 5.513], [8.41, 9.022, 7.461], [3.289, 8.158, 5.693], [5.456, 6.79, 6.49], [8.774, 3.869, 11.676], [3.045, 9.826, 7.706], [9.927, 9.384, 7.032], [4.505, 6.626, 10.081], [8.284, 3.799, 7.455], [2.383, 1.586, 10.246], [8.576, 1.638, 12.976], [10.483, 0.13, 6.158], [0.804, 8.724, 14.068], [7.74, 1.018, 6.041], [6.879, 6.454, 7.184], [4.402, 2.863, 6.2], [0.426, 1.409, 7.028], [10.383, 1.284, 11.055], [3.821, 6.833, 6.472], [3.861, 0.31, 5.43], [4.02, 5.104, 18.031], [5.336, 3.69, 13.369], [8.003, 7.577, 6.856], [0.567, 2.962, 7.42], [3.082, 6.84, 7.951], [0.965, 2.32, 10.449], [7.867, 2.301, 7.027], [8.279, 9.181, 9.053], [9.19, 0.723, 5.287], [6.716, 6.516, 8.804], [3.444, 5.372, 5.846], [4.472, 10.071, 8.479], [1.948, 3.514, 6.845], [10.47, 3.185, 13.779], [4.269, 10.357, 10.042], [2.856, 9.693, 6.076], [1.455, 10.251, 14.219], [7.88, 1.758, 10.428], [3.446, 5.827, 9.135], [6.551, 8.228, 10.785], [6.326, 3.636, 14.628], [8.104, 3.951, 9.047], [0.556, 2.949, 9.038], [3.469, 4.04, 6.796], [10.462, 8.575, 12.689], [7.447, 10.14, 6.823], [7.994, 6.774, 14.954], [5.014, 3.361, 11.842], [2.744, 10.451, 12.231], [2.257, 4.783, 11.443], [8.121, 7.852, 17.458], [3.98, 4.497, 8.301], [5.157, 0.792, 7.654], [2.129, 5.605, 10.059], [8.397, 9.973, 11.538], [3.509, 0.802, 11.089], [7.414, 4.981, 6.759], [8.095, 8.709, 10.598], [9.041, 7.504, 11.144], [7.79, 6.523, 19.366], [3.928, 7.835, 17.817], [7.583, 1.259, 19.436], [6.24, -0.05, 16.317], [9.412, 7.731, 19.884], [9.514, 2.6, 16.278], [5.907, 7.281, 16.405], [5.957, 0.042, 19.202], [6.095, 5.341, 19.596], [9.302, 2.472, 19.768], [2.491, 9.417, 23.498], [6.016, 7.826, 19.651], [2.489, 2.733, 21.972], [2.578, 3.501, 17.707], [5.988, 7.982, 21.978], [9.788, 9.115, 17.04], [4.239, 6.579, 21.492], [7.558, 2.56, 17.806], [9.49, 9.413, 23.502], [7.738, 9.101, 21.685], [2.488, 1.357, 23.444], [2.45, 7.419, 19.818], [4.505, 2.445, 17.56], [4.241, 0.068, 23.069], [0.658, 1.36, 16.054], [9.757, 3.54, 18.193], [2.489, 6.607, 23.447], [0.739, 9.1, 21.682], [0.742, 6.58, 21.491], [8.525, 0.101, 17.967], [0.739, 3.85, 21.679], [5.989, 2.734, 21.972], [7.74, 0.066, 23.07], [2.487, 4.166, 23.498], [7.738, 6.581, 21.491], [0.88, 2.371, 17.801], [4.238, 1.33, 21.488], [7.74, 5.317, 23.071], [0.742, 1.329, 21.486], [9.489, 2.733, 21.972], [9.328, 5.225, 19.365], [5.99, 4.162, 23.501], [5.962, 2.494, 19.866], [4.239, 5.317, 23.073], [7.74, 1.329, 21.487], [2.387, 9.117, 18.313], [0.74, 5.316, 23.07], [9.49, 6.604, 23.445], [4.489, 1.095, 15.965], [4.24, 3.851, 21.684], [1.061, 4.803, 18.379], [9.489, 7.983, 21.976], [2.782, 10.254, 19.784], [4.242, 9.103, 21.681], [9.489, 1.353, 23.44], [0.986, 10.269, 17.234], [2.49, 7.983, 21.975], [4.171, 1.168, 19.384], [0.74, 0.068, 23.068], [3.813, -0.078, 17.442], [4.396, 6.55, 19.408], [9.454, 0.122, 15.575], [5.989, 9.411, 23.506], [3.804, 0.199, 14.334], [9.49, 4.164, 23.499], [2.897, 2.749, 19.616], [7.914, 1.191, 16.262], [6.282, 2.115, 15.207], [0.534, 6.485, 19.404], [5.99, 1.351, 23.439], [7.74, 3.851, 21.682], [5.986, 6.602, 23.447], [0.675, 7.889, 17.967], [2.808, 6.682, 13.538], [5.971, 3.938, 18.062], [9.573, 6.437, 13.223], [7.858, 3.906, 14.152], [7.61, 5.437, 17.441], [9.969, 5.594, 15.437], [1.054, 4.67, 14.618], [2.131, 7.792, 13.935], [9.221, 6.29, 14.568], [1.993, 5.696, 12.799], [2.535, 4.818, 15.95], [5.752, 9.033, 17.752], [4.01, 6.371, 13.954], [5.758, 4.562, 15.806], [4.234, 6.062, 15.99], [2.724, -0.024, 13.599], [2.535, 2.11, 15.873], [9.674, 7.503, 12.362], [10.454, 8.288, 15.331]]}, "run_times": ["melt and quench of 2 cells with the learned potential PET-MAD, 64 runs (164 atoms): 2,041 to 6,182 s each on 4 vCPUs (AMD EPYC, Intel Xeon).", "r²SCAN relaxation, 128 runs (164 atoms): 115 to 1,090 s each on 16 vCPUs (AMD EPYC, Intel Xeon).", "HSE06 single point, 4 runs (164 atoms): 442 to 849 s each on 16 vCPUs (AMD EPYC, Intel Xeon)."]}